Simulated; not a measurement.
{"formula": "Ba2Ca3Ag2", "space_group": "C2/m", "property": "relaxed structure and formation energy", "method": {"name": "r²SCAN", "program": "dft", "known_error": "On alloys and other crystals with few anions or none in our tests, it missed measured formation enthalpies by 0.05 eV per atom and volumes by 1.5% on average. Its competing phases and elements may have used any of our builds. Put on one zero, their energies agreed within 0.13 meV per atom in nine of ten, but about one magnetic run in fifty ended in another state."}, "notes": ["A learned potential took the relaxation's first steps, and DFT finished it. No distortion of lower symmetry was looked for, except any that an order of spins or orbitals brings, so the crystal may be unstable against one.", "The hull is built from a list of measured and predicted phases of these elements, in the same method. Most of those were relaxed by a learned potential and then loosely by DFT, which in a few left the potential's cell as it was.", "In our tests the cohesive energies of 22 transition metals missed by 0.4 eV per atom on average, and a compound carries its elements' errors in proportion.", "The states at the Fermi level are averaged over about 0.1 eV.", "A label such as Ca1 counts that element's sites, in the structure's order.", "The formation energy is relative to bcc Ba, fcc Ca and fcc Ag.", "Our list of phases has no other structure of this formula, so none was compared."], "caution": "Some of these results are doubtful; see the notes after them.", "structure": {"cell": {"a": 13.357, "b": 4.487, "c": 10.159, "beta": 116.75}, "sites": [["Ba", "4i", 0.345, 0, 0.208], ["Ca", "2a", 0, 0, 0], ["Ca", "4i", 0.1272, 0, 0.4317], ["Ag", "4i", 0.3471, 0, 0.7666]], "relaxed_in": "r²SCAN", "before_relaxation": {"source": "a calculated one from the Alexandria database", "space_group": "C2/m", "cell": {"a": 13.081, "b": 4.65, "c": 9.766, "beta": 114.62}, "sites": [["Ba", "4i", 0.3495, 0, 0.2066], ["Ca", "2a", 0, 0, 0], ["Ca", "4i", 0.1289, 0, 0.4342], ["Ag", "4i", 0.3489, 0, 0.7721]]}}, "values": {"formation_energy_eV_per_atom": -0.162, "energy_above_hull_meV_per_atom": 31, "cohesive_energy_eV_per_atom": 2.46, "band_gap_eV": 0.0, "states_at_fermi_level_per_eV_per_atom": 0.74, "unenhanced_sommerfeld_coefficient_mJ_per_K2_per_mol_of_atoms": 1.75, "density_g_per_cm3": 3.73, "volume_Å3_per_atom": 38.84, "magnetic_order": "ferromagnetic", "kind_of_order_is_decided_in_this_method": false, "net_moment_μB_per_formula_unit": 0.39, "dimensions_of_bonding": 3, "is_polar": false, "nearest_neighbours_Å": {"Ca–Ag": 3.14, "Ba–Ag": 3.5}, "neighbours": {"Ba": "4 Ag (2 at 3.50, 1 at 4.00 and 1 at 4.50 Å, the nearest two 80° apart), 8 Ca at 4.09 to 4.43 Å and 4 Ba (2 at 4.44 and 2 at 4.49 Å)", "Ca1": "4 Ag at 3.24 Å, 2 Ca at 3.93 Å and 6 Ba (2 at 4.12 and 4 at 4.21 Å)", "Ca2": "3 Ag (2 at 3.14 and 1 at 3.35 Å), 3 Ca (2 at 3.69 and 1 at 3.93 Å) and 4 Ba (2 at 4.09 and 2 at 4.16 Å)", "Ag": "5 Ca (2 at 3.14, 2 at 3.24 and 1 at 3.35 Å), 4 Ba (2 at 3.50, 1 at 4.00 and 1 at 4.50 Å) and 2 Ag at 4.49 Å"}, "lowest_mixture_of_other_formulas": [{"formula": "Ca5Ag3", "space_group": "I4/mcm", "share_of_atoms": 0.623, "formation_energy_eV_per_atom": -0.257, "structure_is_from": "the Materials Project"}, {"formula": "Ba", "share_of_atoms": 0.26}, {"formula": "Ba2Ca3Ag4", "space_group": "P2_1/c", "share_of_atoms": 0.117, "formation_energy_eV_per_atom": -0.272, "structure_is_from": "Alexandria"}], "energy_above_that_mixture_meV_per_atom": 31}, "notes_on_the_results": {"notes": ["The magnetic order is undecided, since a rougher run with opposed spins, which are slight within the atomic spheres, ended near or below parallel spins and wasn't followed up. DFT often gives a metal weak moments that the real one lacks, so this one's may not be real."]}, "run_times": {"relaxation_and_ground_state": ["The learned potential PET-MAD, first guess at the structure, which DFT may not use (7 atoms): 9 s on 4 vCPUs (AMD EPYC).", "r²SCAN single point, 6 runs (7 atoms): from 13 s (120 k-points, light settings) to 79 s (120 k-points, spin-polarised, light settings) on 4 vCPUs (AMD EPYC), summing to 4.0 min.", "r²SCAN single point, 5 runs (spin-polarised, light settings): from 18 s (7 atoms, 162 k-points) to 78 s (14 atoms, 72 k-points) on 16 vCPUs (AMD EPYC), summing to 4.2 min.", "r²SCAN relaxation, 5 runs (7 atoms): from 17 s (144 k-points, 8 steps) to 99 s (400 k-points, spin-polarised, 6 steps) on 16 vCPUs (AMD EPYC), summing to 3.7 min.", "r²SCAN single point with band energies (7 atoms, 400 k-points, bands at 241 k-points, spin-polarised): 53 s on 16 vCPUs (AMD EPYC).", "Together these used 2.6 vCPU-hours."]}}